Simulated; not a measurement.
{"formula": "Ba3Ta6Si4O26", "space_group": "P-62m", "property": "lattice thermal conductivity", "of": {"temperature_K": 300}, "method": {"name": "the phonons' Boltzmann equation with three-phonon, four-phonon and isotope scattering, and wave-like tunnelling between branches, on forces from r²SCAN", "program": "The DFT code, phono3py 4.13 and FourPhonon 1.3, with our own scripts for the force constants", "known_error": "In our test of r²SCAN near 300 K on 44 crystals that are bonded in three dimensions, it lay typically 13% above single crystals' measured values and 50% above polycrystals', and one in ten was off by a factor of 2. Our tests had no runs at half the displacements."}, "notes": ["The conductivity is a mean over directions, for the perfect lattice as it is at 0 K, whether or not that survives to this temperature.", "The force constants were fitted to the forces in 38 randomly displaced supercells, with Born charges found by perturbation theory with r²SCAN.", "The strongest bonds set the cubic forces' share, which says little of a loosely held atom.", "The carriers' medians are weighted by the heat that each mode carries, and that of the free path needn't be the product of the other two. These medians follow whichever modes still carry the heat, so more scattering can raise them.", "Branches are counted from the lowest at each wavevector.", "The phonons' mesh has 125 wavevectors, and a listed mode's share of the heat is that of all its equivalent wavevectors together. The modes nearest Γ also stand for the longer waves that the mesh misses, so their shares, and those of the lowest frequencies, depend on the mesh.", "Tunnelling between branches is in the conductivity, and is left out of the shares of the heat and of the medians.", "The grains' walls are taken to scatter every phonon.", "Wavevectors q are in the reciprocal axes of the conventional cell.", "The values leave out spin–orbit coupling.", "The remaining notes are on the crystal's structure and ground state.", "In a wide-gap oxide of Ti, V, Nb, Ta, Mo or W, the gap in r²SCAN is typically 0 to 15% below the measured edge of absorption, by our tests."], "caution": "Some of these results are doubtful; see the notes after them.", "structure": {"cell": {"a": 9.034, "c": 7.737}, "sites": [["Ba", "3f", 0.3972, 0, 0], ["Ta", "6i", 0.7618, 0, 0.256], ["Si", "4h", "1/3", "2/3", 0.2933], ["O", "2d", "1/3", "2/3", 0.5], ["O", "3f", 0.773, 0, 0], ["O", "3g", 0.7197, 0, 0.5], ["O", "6i", 0.1786, 0, 0.2676], ["O", "12l", 0.1826, 0.6948, 0.2151]], "relaxed_in": "r²SCAN", "starting_structure": "a measured one from the Crystallography Open Database"}, "values": {"conductivity_W_per_m_K": null, "conductivity_by_axis_W_per_m_K": null, "isotopically_pure_conductivity_W_per_m_K": null, "conductivity_in_100_nm_grains_W_per_m_K": 2.3, "frequency_below_which_heat_is_carried_in_100_nm_grains_cm-1": {"50%": 71, "90%": 358}, "percent_of_heat_by_the_lowest_three_branches_in_100_nm_grains": 40, "lattice_thermal_diffusivity_mm2_per_s": null, "isochoric_heat_capacity_MJ_per_m3_K": 2.14, "heat_carriers": null, "frequency_below_which_heat_is_carried_cm-1": {"50%": 61, "90%": 296}, "percent_of_heat_by_frequency_cm-1": {"0 to 100": 72, "100 to 200": 14, "200 to 300": 5, "300 to 400": 3, "400 to 500": 1, "500 to 600": 2, "over 600": 4}, "percent_of_heat_by_branch": {"1": 21, "2": 21, "3": 8, "4": 4, "5": 11, "6": 0, "7 to 117": 35}, "modes_that_carry_the_most_heat": [{"branch": 2, "at": "q = (1/5, 0, 0)", "equivalent_wavevectors": 6, "frequency_cm-1": 30, "speed_km_per_s": 3.2, "lifetime_ps": null, "percent_of_heat": null}, {"branch": 1, "at": "q = (1/5, 0, 1/5)", "equivalent_wavevectors": 12, "frequency_cm-1": 39, "speed_km_per_s": 2.8, "lifetime_ps": null, "percent_of_heat": null}, {"branch": 5, "at": "q = (1/5, 0, 0)", "equivalent_wavevectors": 6, "frequency_cm-1": 52, "speed_km_per_s": 5.3, "lifetime_ps": null, "percent_of_heat": null}, {"branch": 3, "at": "q = (1/5, 0, 1/5)", "equivalent_wavevectors": 12, "frequency_cm-1": 62, "speed_km_per_s": 3.8, "lifetime_ps": null, "percent_of_heat": null}, {"branch": 2, "at": "q = (0, 0, 1/5)", "equivalent_wavevectors": 2, "frequency_cm-1": 26, "speed_km_per_s": 2.6, "lifetime_ps": null, "percent_of_heat": null}, {"branch": 1, "at": "q = (0, 0, 1/5)", "equivalent_wavevectors": 2, "frequency_cm-1": 26, "speed_km_per_s": 2.6, "lifetime_ps": null, "percent_of_heat": null}, {"branch": 2, "at": "q = (1/5, 0, 2/5)", "equivalent_wavevectors": 12, "frequency_cm-1": 61, "speed_km_per_s": 2.9, "lifetime_ps": null, "percent_of_heat": null}, {"branch": 2, "at": "q = (1/5, 0, 1/5)", "equivalent_wavevectors": 12, "frequency_cm-1": 48, "speed_km_per_s": 3.3, "lifetime_ps": null, "percent_of_heat": null}], "heat_capacity_weighted_anharmonic_linewidth_percent_of_frequency": 2.8, "cubic_forces_at_classical_thermal_displacements_percent_of_harmonic": 14, "four_phonon_percent_of_heat_carrying_phonons_scattering": null, "tunnelling_percent_of_conductivity": null}, "ground_state": {"method": "r²SCAN", "program": "dft", "energy_above_hull_meV_per_atom": 0, "magnetic_order": "none"}, "notes_on_the_results": {"notes": ["Each supercell was also run at half its displacements. The harmonic constants were fitted to the combination of both sets of forces in which the quartic ones cancel.", "The values by direction aren't settled, since the mesh of phonons is too coarse for them.", "The bulk crystal's mean conductivity isn't settled, since in the relaxation-time approximation it changes by 29% between a coarser mesh of phonons and this one. That goes for the figures that rest on it too, and the value in grains and the shares of the heat are only rough.", "In a piezoelectric crystal single modes' lifetimes are sensitive to the dynamical quadrupoles, which are left out. So the listed modes have no lifetimes or shares of the heat, and only the speed is given for the carriers.", "The conductivity would be 11% higher without four-phonon scattering, and 4% lower in the relaxation-time approximation.", "Our own correction for the longest sound waves, which phono3py's mesh samples poorly, gives 14% of the conductivity.", "Tunnelling isn't calculated again for the mean values without four-phonon scattering, with one isotope of each element and in grains, but is held at 0.59 W/(m K).", "By the fitted force constants, the lowest optical mode at Γ is 37 cm⁻¹, moving the atoms mostly along c, with 99% of its kinetic energy on Ta; and the lowest mode of the waves that double the cell, at M, is 33 cm⁻¹, moving the atoms mostly along c, with 98% of its kinetic energy on Ta. Under 40 cm⁻¹ the fit can be off by tens of cm⁻¹, and can hide a weak instability.", "A separate calculation of its harmonic spectrum, by frozen waves, found no imaginary mode at its own wavevectors."]}, "run_times": {"this_property": ["Drawing of randomly displaced supercells: 3 s on 4 vCPUs (AMD EPYC).", "r²SCAN single point, 42 runs: from 12 s (117 atoms, 2 k-points) to 46 s (195 atoms, 4 k-points) on 16 vCPUs (AMD EPYC), summing to 14 min.", "r²SCAN single point, 38 runs: from 29 s (117 atoms, 2 k-points) to 2.9 min (195 atoms, 2 k-points) on 4 vCPUs (Intel Xeon), summing to 50 min.", "r²SCAN DFPT permittivity and Born charges with their ground state (39 atoms, 3×3×3 k-mesh, further k-points of its own for the field's response): 53 s on 16 vCPUs (AMD EPYC).", "phono3py and FourPhonon, phonon Boltzmann transport with three-phonon scattering and randomly sampled four-phonon processes, after a fit of force constants to given forces (39 atoms, 125 three-phonon q-points): 5.7 min on 16 vCPUs (AMD EPYC).", "Together these used 9.0 vCPU-hours."]}}